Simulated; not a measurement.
{"formula": "Au3AsS3", "space_group": "R3c", "property": "lattice thermal conductivity", "of": {"temperature_K": 600}, "method": {"name": "the phonons' Boltzmann equation with three-phonon, four-phonon and isotope scattering, and wave-like tunnelling between branches, on forces from r²SCAN", "program": "The DFT code, phono3py 4.13 and FourPhonon 1.3, with our own scripts for the force constants", "known_error": "In our test of r²SCAN near 300 K on 7 crystals with such strongly damped phonons, it was typically a factor of 1.4 from the measured value, and mostly too low."}, "notes": ["The crystal is taken as perfectly ordered, and any mixing of its elements on one kind of site, as in a solid solution, would usually lower the conductivity, and greatly if their masses differ widely.", "The conductivity is a mean over directions, for the perfect lattice as it is at 0 K, whether or not that survives to this temperature.", "The force constants were fitted to the forces in 100 randomly displaced supercells, with Born charges found by perturbation theory with r²SCAN.", "The strongest bonds set the cubic forces' share, which says little of a loosely held atom.", "The carriers' medians are weighted by the heat that each mode carries, and that of the free path needn't be the product of the other two. These medians follow whichever modes still carry the heat, so more scattering can raise them.", "Branches are counted from the lowest at each wavevector.", "The phonons' mesh has 525 wavevectors, and a listed mode's share of the heat is that of all its equivalent wavevectors together. The modes nearest Γ also stand for the longer waves that the mesh misses, so their shares, and those of the lowest frequencies, depend on the mesh. The four-phonon rates are sampled at random, so the lifetime and share of a mode that is scattered mostly that way can be far off.", "Tunnelling between branches is in the conductivity, and is left out of the shares of the heat and of the medians.", "Wavevectors q are in the reciprocal axes of the conventional cell.", "The values leave out spin–orbit coupling.", "The remaining notes are on the crystal's structure and ground state.", "The gap in r²SCAN is typically 20 to 30% too narrow, by our tests."], "caution": "Some of these results are doubtful; see the notes after them.", "values": {"conductivity_W_per_m_K": 0.42, "conductivity_by_axis_W_per_m_K": {"a": 0.39, "b": 0.39, "c": 0.46}, "isotopically_pure_conductivity_W_per_m_K": 0.42, "conductivity_in_100_nm_grains_W_per_m_K": 0.39, "conductivity_by_axis_within_one_100_nm_grain_W_per_m_K": {"a": 0.38, "b": 0.38, "c": 0.43}, "frequency_below_which_heat_is_carried_in_100_nm_grains_cm-1": {"50%": 35, "90%": 121}, "percent_of_heat_by_the_lowest_three_branches_in_100_nm_grains": 46, "lattice_thermal_diffusivity_mm2_per_s": 0.23, "isochoric_heat_capacity_MJ_per_m3_K": 1.82, "heat_carriers": {"median_free_path_nm": 2.2, "median_speed_km_per_s": 0.73, "median_lifetime_ps": 3.5, "percent_of_heat_capacity_that_carries_half_the_heat": 4.0}, "frequency_below_which_heat_is_carried_cm-1": {"50%": 32, "90%": 120}, "percent_of_heat_by_frequency_cm-1": {"0 to 20": 31, "20 to 40": 27, "40 to 60": 13, "60 to 80": 14, "80 to 100": 1, "100 to 120": 4, "120 to 140": 6, "over 140": 3}, "percent_of_heat_by_branch": {"1": 17, "2": 20, "3": 12, "4": 4, "5": 4, "6": 2, "7 to 42": 41}, "modes_that_carry_the_most_heat": [{"branch": 2, "at": "q = (1/5, 0, 0)", "equivalent_wavevectors": 6, "frequency_cm-1": 9, "speed_km_per_s": 1.2, "lifetime_ps": 19, "percent_of_heat": 3.1}, {"branch": 3, "at": "q = (1/5, 0, 0)", "equivalent_wavevectors": 6, "frequency_cm-1": 17, "speed_km_per_s": 2.2, "lifetime_ps": 5.6, "percent_of_heat": 2.9}, {"branch": 1, "at": "q = (1/5, 0, 0)", "equivalent_wavevectors": 6, "frequency_cm-1": 8, "speed_km_per_s": 1.0, "lifetime_ps": 23, "percent_of_heat": 2.5}, {"branch": 2, "at": "q = (1/5, 0, 1/7)", "equivalent_wavevectors": 6, "frequency_cm-1": 10, "speed_km_per_s": 1.1, "lifetime_ps": 24, "percent_of_heat": 2.5}, {"branch": 1, "at": "q = (1/5, 0, 1/7)", "equivalent_wavevectors": 6, "frequency_cm-1": 9, "speed_km_per_s": 1.0, "lifetime_ps": 27, "percent_of_heat": 2.5}, {"branch": 1, "at": "q = (0, 0, 1/7)", "equivalent_wavevectors": 2, "frequency_cm-1": 7, "speed_km_per_s": 1.4, "lifetime_ps": 44, "percent_of_heat": 2.2}, {"branch": 2, "at": "q = (0, 0, 1/7)", "equivalent_wavevectors": 2, "frequency_cm-1": 7, "speed_km_per_s": 1.4, "lifetime_ps": 44, "percent_of_heat": 2.2}, {"branch": 3, "at": "q = (0, 1/5, 1/7)", "equivalent_wavevectors": 6, "frequency_cm-1": 22, "speed_km_per_s": 2.2, "lifetime_ps": 4.6, "percent_of_heat": 1.9}], "heat_capacity_weighted_anharmonic_linewidth_percent_of_frequency": 4.2, "that_linewidth_without_four_phonon_scattering_percent": 1.7, "cubic_forces_at_classical_thermal_displacements_percent_of_harmonic": 28, "four_phonon_percent_of_heat_carrying_phonons_scattering": 46, "tunnelling_percent_of_conductivity": 32}, "structure": {"cell": {"a": 10.879, "c": 9.099}, "sites": [["Au", "18b", 0.0421, 0.4485, 0], ["As", "6a", 0, 0, 0.1219], ["S", "18b", 0.2104, 0.0899, 0.4914]], "relaxed_in": "r²SCAN", "starting_structure": "a guess, made by putting other elements into another crystal's structure, and relaxing or resizing it with learned potentials"}, "ground_state": {"method": "r²SCAN", "program": "dft", "energy_above_hull_meV_per_atom": 25, "magnetic_order": "none"}, "notes_on_the_results": {"notes": ["The conductivity would be 93% higher without four-phonon scattering, and 1% lower in the relaxation-time approximation. The rise without four-phonon scattering is more than those collisions' share suggests, partly since it rests on modes with little other scattering, which are sampled coarsely.", "Our own correction for the longest sound waves, which phono3py's mesh samples poorly, gives 6% of the conductivity.", "The grains' walls are taken to scatter every phonon. The conductivity in grains includes 0.13 W/(m K) of tunnelling, which was calculated again with the walls' scattering added to the modes' widths. The values by axis within one grain include tunnelling.", "Tunnelling isn't calculated again for the mean values without four-phonon scattering and with one isotope of each element, but is held at 0.13 W/(m K).", "By the fitted force constants, the lowest optical mode at Γ is 32 cm⁻¹, moving the atoms mostly perpendicular to c, with 87% of its kinetic energy on Au; and the lowest mode of the waves that double the cell, at q = (1/2, 0, 1/2), is 20 cm⁻¹, with 80% of its kinetic energy on Au and 13% on S. Under 40 cm⁻¹ the fit can be off by tens of cm⁻¹, and can hide a weak instability. A mode can be low because its atoms are heavy, so these shares needn't show which atom is held most loosely.", "At 600 K its phonons are strongly damped. Heat then also shifts their frequencies, which is left out, and can change the value by a third or more.", "A separate calculation of its harmonic spectrum, by frozen waves, found no imaginary mode at its own wavevectors.", "The remaining notes are on the crystal's structure and ground state.", "Learned potentials relaxed some other structures of this formula and put them higher, and DFT didn't calculate them, so one may still be lower."]}, "run_times": {"this_property": ["Drawing of randomly displaced supercells: 2 s on 4 vCPUs (AMD EPYC).", "r²SCAN single point, 94 runs: from 9 s (56 atoms, 4 k-points) to 39 s (70 atoms, 12 k-points) on 16 vCPUs, summing to 28 min.", "r²SCAN single point, 10 runs (42 atoms, 6 k-points): 19 to 25 s each on 4 vCPUs (AMD EPYC), summing to 3.9 min.", "r²SCAN DFPT permittivity and Born charges with their ground state (14 atoms, 54 k-points, further k-points of its own for the field's response): 30 s on 16 vCPUs (AMD EPYC).", "phono3py and FourPhonon, phonon Boltzmann transport with three-phonon scattering and randomly sampled four-phonon processes, after a fit of force constants to given forces (14 atoms, 525 three-phonon q-points): 3.9 min on 16 vCPUs (AMD EPYC).", "Together these used 8.9 vCPU-hours."]}}